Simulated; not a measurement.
{"property": "adsorption energy", "adsorbate": "Mo(NMe2)4", "adsorbate_name": "tetrakis(dimethylamido)molybdenum", "adsorbate_formula": "C8H24MoN4", "surface": "TiN(111), with a full layer of O in the places of the next N", "series": ["Adsorption of compounds of Mo on TiN(111), with a full layer of O in the places of the next N, changing the ligands", "Adsorption of the compounds M(NMe2)4 on TiN(111), with a full layer of O in the places of the next N, changing the central atom M", "Adsorption of Mo(NMe2)4 on TiN(111), changing how the surface is ended"], "definition": "The energy of the slab with one adsorbate, less those of the relaxed clean slab and the free adsorbate, so that a negative one means binding. It has no zero-point, thermal or spin–orbit term.", "method": "Plane-wave PAW DFT, with a dipole correction and Gaussian smearing of 0.2 eV, extrapolated to none. r²SCAN+rVV10 relaxed the slabs at a cutoff of 570 eV with a shifted 2×2 mesh, and their energies are single points with a shifted 3×3 mesh. rev-vdW-DF2 and vdW-DF2 each relaxed the lowest structure and its references again, with no search of its own (so a looser form may be lower in it) and with the slab scaled to its own lattice, at 510 eV (570 for vdW-DF2). The free adsorbate is in a box, at Γ with 0.01 eV of smearing, relaxed from a conformer that the learned potential OrbMol chose. The DFT code's cutoffs are the middle of a smooth edge, and its single points have its search for lower electronic states. The slab's runs have no spin, and that with the adsorbate was tested for a magnetic state.", "slab": "The slab was cut from the bulk crystal, with 7 atomic layers, of which 4 are Ti. The lowest 3 are held at the bulk's places. A held layer of O covers its back. Its cell has 48 Ti, 36 N and 24 O, and one adsorbate on one side, which is 1.08 per nm².", "search": "The learned potential PET-MAD with D3 and another learned potential proposed poses from 240 starts and 48 further moves. DFT took a few steps in 10 trials, and went on to relax 4. The search was for the whole molecule, and didn't look for its reactions, whose products may lie much lower. Starts were put in contact, so a barrier may lie between the gas and a structure here.", "known_errors": "This sort of face wasn't checked against measurements. On others r²SCAN+rVV10 mostly bound small adsorbates too strongly, with mean errors of 23% for atoms, radicals and CO on bare metals, 31% for other molecules there and 41% on bare conducting compounds. Against the RPA on its own structures, on Cu, Ru, Mo and TiN, r²SCAN+rVV10 bound molecules more strongly by 0.42 eV on average (44%, in 38 cases), and atoms and radicals by 0.45 eV (12%, in 17). rev-vdW-DF2 did so by 21% and 13%. In 70 random cases, two searches that were at least as thorough as this one differed by over 0.05 eV in five (by up to 1.2 eV, or about 50%), and in a sixth only one of them found a minimum with the molecule whole. So a lower structure is missed in a few per cent or more. In 25 cases, 1.3 to 2 times the area moved the energy by 0.02 eV on average (1%), and 0.19 at most. On ten metallic faces two more held layers moved CO's and O's energies by 0.06 eV on average (2%), and by 0.13 at most.", "notes": ["The full, ordered layer is an idealised ending."], "adsorption_energy_eV": {"r²SCAN+rVV10": -1.68, "rev-vdW-DF2": -1.46, "vdW-DF2": -2.02}, "agreement": "The 3 functionals agree on the sign. They span 0.56 eV, or 33% of r²SCAN+rVV10's value.", "in_r²SCAN+rVV10": {"geometry": {"about": "A bond here is a distance within 0.4 Å of the sum of two covalent radii, or 0.3 Å with H.", "binding": "1 of its N is bonded to 1 Ti of the surface. Within the slab 3 Ti–N bonds opened.", "bonds_to_the_surface": {"adsorbate N (which had bonds to 2 C and 1 Mo) to surface Ti (which had 3 N and 3 O among its neighbours)": {"ang": [2.05], "bond_index_ICOBI": [0.61]}}, "height_of_its_lowest_N_over_the_outermost_O_ang": 2.53, "its_most_changed_bonds_free_and_adsorbed_ang": {"Mo–N": [[1.94, 2.141], [1.94, 1.895], [1.94, 1.9], [1.94, 1.947]], "C–N": [[1.453, 1.48], [1.453, 1.477], [1.453, 1.458], [1.453, 1.457]]}, "angles_free_and_adsorbed_deg": {"at its bonded N": [[111.4, 123.1, 123.2], [109.1, 109.6, 114.7]]}, "largest_move_in_the_slab_but_for_H_ang": {"Ti": 1.5}, "shortest_distance_to_its_periodic_images_ang": 3.13}, "parts_of_the_energy_eV": {"straining_the_slab": 1.51, "straining_the_adsorbate": 0.99, "between_its_periodic_images_without_the_slab": -0.08, "joining_the_two_in_those_shapes": -4.1}, "rVV10's_term_within_the_whole_eV": -0.8, "bader_charges_e": {"net_on_the_adsorbate's_atoms": 0.34, "at_its_closest_bonds_before_and_after": {"adsorbate N (which had bonds to 2 C and 1 Mo)": [-1.13, -1.24], "surface Ti (which had 3 N and 3 O among its neighbours)": [2.09, 2.15]}}, "dipole_of_the_free_adsorbate_debye": 0.0, "work_function_clean_and_covered_eV": [5.64, 2.59], "d_band_centre_of_the_clean_site_from_the_fermi_level_eV": {"Ti": 0.69}, "other_relaxed_structures": [{"binding": "No atom of it is within bonding distance of the surface, and it has no ordinary hydrogen bond.", "energy_from_the_same_zero_eV": -1.55}], "structure": {"about": "In Å, from the slab's nearest atom, with z along the outward normal.", "cell_ang": [[10.347, 0.0, 0.0], [-5.174, 8.961, 0.0], [0.0, 0.0, 33.0]], "adsorbate": ["Mo -1.34 0.65 2.98", "C 0.77 -1.47 2.31", "N 0.42 -0.07 2.00", "C 1.57 0.81 2.34", "H 1.11 -1.55 3.35", "H 1.58 -1.82 1.65", "H -0.08 -2.13 2.15", "H 1.42 1.80 1.92", "H 2.48 0.39 1.91", "H 1.69 0.88 3.43", "C -1.64 3.50 2.22", "N -1.08 2.52 3.14", "C -0.19 3.14 4.11", "H -2.24 3.01 1.45", "H -0.86 4.07 1.71", "H -2.28 4.21 2.77", "H -0.73 3.91 4.69", "H 0.20 2.39 4.80", "H 0.65 3.63 3.61", "C -1.14 -1.33 5.24", "N -1.29 0.05 4.83", "C -1.97 0.81 5.88", "H -2.10 -1.76 5.58", "H -0.76 -1.94 4.43", "H -0.44 -1.41 6.08", "H -2.96 0.39 6.10", "H -2.10 1.85 5.58", "H -1.39 0.78 6.81", "C -4.29 1.01 2.48", "N -3.10 0.19 2.42", "C -3.37 -1.23 2.25", "H -4.03 2.05 2.68", "H -4.98 0.65 3.26", "H -4.82 0.98 1.51", "H -2.44 -1.80 2.20", "H -3.90 -1.41 1.31", "H -3.98 -1.61 3.08"], "nearest_atoms_of_the_slab": ["Ti 0.00 0.00 0.00", "O -0.86 4.49 -0.59", "O -3.45 2.99 -0.57", "O -3.46 0.00 -0.57", "O -6.03 1.49 -0.57", "O -3.46 -3.00 -0.57", "O 1.73 -2.99 -0.56", "O 1.77 -0.01 -0.47", "O -0.89 1.55 -0.38", "O -0.89 -1.53 -0.41", "O 1.73 2.99 -0.55", "O -6.02 -1.49 -0.57", "Ti -5.17 0.01 -1.48", "Ti -2.57 -1.46 -1.60", "Ti -2.58 4.50 -1.48", "Ti 2.56 -1.49 -1.60", "Ti -2.57 1.47 -1.59", "Ti -5.18 -2.97 -1.49", "Ti 0.02 2.96 -1.59", "Ti -5.16 2.99 -1.48", "Ti 2.56 1.50 -1.60", "O -0.87 -4.50 -0.57", "Ti 0.03 -2.96 -1.59", "N 0.89 -1.54 -2.79", "N 0.89 1.54 -2.78", "N -1.77 0.00 -2.78"]}}, "as_the_other_functionals_relaxed_it": {"rev-vdW-DF2": {"lattice_longer_by_percent": 0.1, "bond_from_its_N_to_Ti_ang": 2.07}, "vdW-DF2": {"lattice_longer_by_percent": 2.5, "bond_from_its_N_to_Ti_ang": 2.12}}, "orbital_levels_from_the_vacuum_eV": {"about": "An empty level within 1.2 eV of the vacuum is left out.", "r²SCAN+rVV10": {"free_adsorbate": {"highest_filled": -2.67}}}, "runs_below": "They are those on the slab with its adsorbate, and any that ran out of memory. The references' had like inputs, and are left out with their warnings. The first steps were stopped after six on purpose, which the DFT code can call a failure.", "run_times": ["run in the DFT code that needed more memory, 2 runs: 71 to 460 s each on 8 vCPUs (AMD EPYC).", "relaxations with a learned potential, and not DFT (145 atoms): 69 s on one shared H100.", "search for poses with the learned potential PET-MAD-S 1.6.0 and D3 (145 atoms): 2,355 s on 16 vCPUs (AMD EPYC).", "r²SCAN+rVV10 first steps from several poses in the DFT code, 3 runs (145 atoms): 594 to 3,421 s each on 8 vCPUs (AMD EPYC, Intel Xeon).", "r²SCAN+rVV10 relaxation, 4 runs (145 atoms): 114 to 1,667 s each on 8 vCPUs (AMD EPYC).", "r²SCAN+rVV10 single point, 3 runs (145 atoms): 404 to 2,333 s each on 16 vCPUs (AMD EPYC, Intel Xeon).", "rev-vdW-DF2 relaxation (145 atoms): 447 s on 8 vCPUs (AMD EPYC).", "rev-vdW-DF2 single point (145 atoms): 81 s on 16 vCPUs (AMD EPYC).", "vdW-DF2 relaxation (145 atoms): 1,058 s on 8 vCPUs (Intel Xeon).", "vdW-DF2 single point (145 atoms): 123 s on 16 vCPUs (AMD EPYC)."]}